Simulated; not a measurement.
{"formula": "NaMnGe2O6", "space_group": "C2/c", "property": "electric field gradients and quadrupole couplings", "method": {"name": "r²SCAN+U (U = 1.7 eV on Mn)", "program": "dft", "known_error": "In our tests on 74 crystals, none a known magnet or with a U, 83 quadrupole couplings lay typically 10% from the measured ones, but small ones can be far off, and in four salts with nearly degenerate d orbitals Fe's Mössbauer splittings were mostly 1.6 to 3 times too large."}, "notes": ["The gradients are for atoms at rest. Vzz is the tensor's principal value of largest size. A coupling is the size of eQVzz/h, for the isotope's tabulated quadrupole moment Q (Stone, IAEA, INDC(NDS)-0833, 2021). A site's number counts its element's sites in the structure's order.", "The gradients are those of the magnetic state, whose order, uneven filling of the orbitals or slight distortion can give a site a gradient or an asymmetry that the structure's symmetry forbids. Where it makes a site's atoms differ, the largest is given. An NQR line leaves out the hyperfine field of that order, which would split it.", "The remaining notes are on the crystal's structure and ground state.", "In our tests on oxides, the gap in r²SCAN with a U missed measured ones by 0.5 eV on average, and was about as often too wide as too narrow.", "r²SCAN+U can choose the wrong magnetic order, or give one to a crystal that really has none."], "caution": "Some of these results are doubtful; see the notes after them.", "structure": {"cell": {"a": 9.854, "b": 8.716, "c": 5.597, "beta": 104.77}, "sites": [["Na", "4e", 0, 0.1967, 0.25], ["Mn", "4e", 0, 0.588, 0.25], ["Ge", "8f", 0.2083, 0.0932, 0.7564], ["O", "8f", 0.1092, 0.419, 0.1535], ["O", "8f", 0.1353, 0.0148, 0.9856], ["O", "8f", 0.1379, 0.2743, 0.6847]], "relaxed_in": "r²SCAN+U (U = 1.7 eV on Mn)", "starting_structure": "a calculated one from the Materials Project"}, "values": {"sites": {"Na": {"Vzz_1e21_V_per_m2": -1.1, "asymmetry": 0.81, "Vzz_axis": "along b", "isotope": "23Na", "quadrupole_coupling_size_MHz": 2.77, "highest_NQR_line_MHz": 1.53}, "Mn": {"Vzz_1e21_V_per_m2": -3.71, "asymmetry": 0.43, "isotope": "55Mn", "quadrupole_coupling_size_MHz": 29.6, "highest_NQR_line_MHz": 8.59}, "Ge": {"Vzz_1e21_V_per_m2": -6.79, "asymmetry": 0.18, "isotope": "73Ge", "quadrupole_coupling_size_MHz": 32.2, "highest_NQR_line_MHz": 5.35}, "O1": {"Vzz_1e21_V_per_m2": 9.63, "asymmetry": 0.73, "isotope": "17O", "quadrupole_coupling_size_MHz": 5.96, "highest_NQR_line_MHz": 1.65}, "O2": {"Vzz_1e21_V_per_m2": 11.7, "asymmetry": 0.39, "isotope": "17O", "quadrupole_coupling_size_MHz": 7.21, "highest_NQR_line_MHz": 2.1}, "O3": {"Vzz_1e21_V_per_m2": 11.2, "asymmetry": 0.26, "isotope": "17O", "quadrupole_coupling_size_MHz": 6.92, "highest_NQR_line_MHz": 2.05}}}, "ground_state": {"method": "r²SCAN+U", "program": "dft", "energy_above_hull_meV_per_atom": 3, "magnetic_order": "ferromagnetic"}, "notes_on_the_results": {"notes": ["Where the asymmetry is near 1, Vzz's sign and axis say little.", "The remaining notes are on the crystal's structure and ground state.", "The electrons with a U may settle in several states, and this is the lowest that a search found in this cell."]}, "run_times": {"this_property": ["r²SCAN+U single point with electric field gradients (20 atoms, 224 k-points, spin-polarised): 27 s on 16 vCPUs (AMD EPYC)."]}}